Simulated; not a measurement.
{"formula": "InS", "space_group": "P6_3/mmc", "property": "orbital make-up of the electronic states", "method": {"name": "r²SCAN+rVV10, with Löwdin's projections of the states", "program": "our DFT code", "known_error": "In our tests on 61 crystals, our DFT code and VASP agreed within 0.05 eV on a centre and 1 point on a share nine times in ten, but another choice of orbitals often changes a share by 10 to 60% of itself, and typically moves a centre by 0.1 eV, or by 0.3 for an early metal's d and 0.7 for a metal's p."}, "notes": ["Our DFT code projects the states on free atoms' orbitals, made orthogonal by Löwdin's method, and our own script averages over energy, so counts and shares are approximate.", "A shell's centre is the mean energy of the middle 80% of its filled states, over all its element's atoms, and its marks are the means around their 10% and 90% points. Its count includes its share of the bonds, so a formally empty shell has one too.", "Energies are from the valence-band top, and states are counted down to −17 eV. A shell may have gaps between its marks, so its centre is a mean and needn't be a level. Weight in a distant band can pull a mark far out, and the centre too.", "The shares of the highest filled and the lowest empty state are means over any states that are degenerate with them. Those within 0.3 eV can differ, since a flatter band nearby can outweigh that state.", "The rest of the states lies in shells that aren't named, such as most elements' outer s, or in no orbital, as between the atoms.", "These states are calculated without spin–orbit coupling, which would split In 5p.", "The remaining notes are on the crystal's structure and ground state.", "The gap in r²SCAN+rVV10 is typically 20 to 30% too narrow, by our tests."], "values": {"filled_shells": {"In 5s": {"electrons_per_atom": 1.1, "centre_eV": -5.72, "lower_mark_eV": -10.8, "upper_mark_eV": -2.2}, "In 5p": {"electrons_per_atom": 1.6, "centre_eV": null, "lower_mark_eV": null, "upper_mark_eV": -1.3}, "S 3p": {"electrons_per_atom": 4.6, "centre_eV": -2.96, "lower_mark_eV": -5.7, "upper_mark_eV": -1.3}}, "shares_within_0.3_eV_of_the_valence_band_top_percent": {"S 3p": 75, "In 5p": 15, "In 5s": 7, "the rest": 3}, "shares_within_0.3_eV_of_the_conduction_band_bottom_percent": {"In 5s": 43, "S 3p": 23, "In 5p": 13, "the rest": 22}, "shares_of_the_highest_filled_state_percent": {"S 3p": 78, "In 5p": 15, "In 5s": 5, "the rest": 3}, "shares_of_the_lowest_empty_state_percent": {"In 5s": 45, "S 3p": 17, "In 5p": 13, "the rest": 24}}, "structure": {"cell": {"a": 3.869, "c": 16.212}, "sites": [["In", "4e", 0, 0, 0.164], ["S", "4f", "1/3", "2/3", 0.0917]], "relaxed_in": "r²SCAN+rVV10", "starting_structure": "a calculated one from the Alexandria database"}, "ground_state": {"method": "r²SCAN+rVV10", "program": "our DFT code", "energy_above_hull_meV_per_atom": 15, "magnetic_order": "none"}, "notes_on_the_results": {"notes": ["Part of In 5p lies far down, among the s bands, which pull its lower mark down to −12.9 eV, and can pull its centre too, which comes out at −4.63 eV, so neither is given as a value.", "The remaining notes are on the crystal's structure and ground state.", "The crystal lies 15 meV per atom above another structure of this formula, a measured one (COD 1540925) in space group Pnnm."]}, "run_times": {"this_property": ["Our DFT code, r²SCAN+rVV10 single point with density of states (8 atoms, 192 k-points, 1,156-point k-mesh for the density of states): 9 s on 16 vCPUs (AMD EPYC)."]}}